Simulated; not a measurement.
{"formula": "Pd5AlP", "space_group": "P4/mmm", "property": "plasma frequency and Fermi velocity", "method": {"name": "r²SCAN", "program": "The DFT code and BoltzTraP2 26.3.1", "known_error": "In our tests on 28 metals, its plasma frequencies missed the measured ones by 13% in the median and were mostly too high, most of all in the magnets Fe and FeSn, at 1.7 and 2.6 times the measured."}, "notes": ["BoltzTraP2 interpolated the bands from 192 irreducible k-points. The sums over the Fermi surface are at 300 K, without spin–orbit coupling. The plasma frequency is Drude's, unscreened. All electrons are taken to have one mean free path λ, which isn't calculated. Correlations that make electrons heavier are left out."], "structure": {"cell": {"a": 3.896, "c": 6.759}, "sites": [["Pd", "1a", 0, 0, 0], ["Pd", "4i", 0, 0.5, 0.289], ["Al", "1c", 0.5, 0.5, 0], ["P", "1b", 0, 0, 0.5]], "relaxed_in": "r²SCAN", "starting_structure": "a calculated one, made by putting other elements into a structure from the Materials Project or the Crystallography Open Database and relaxing it with the learned potential PET-OMat"}, "values": {"plasma_frequency_eV": 3.34, "rms_fermi_velocity_1e5_m_per_s": 6.98, "resistivity_times_mean_free_path_1e-16_ohm_m2": 32.6, "lowest_plasma_frequency_eV": 3.12, "highest_plasma_frequency_eV": 3.74, "resistivity_times_mean_free_path_along_best_axis_1e-16_ohm_m2": 25.3, "resistivity_times_mean_free_path_along_worst_axis_1e-16_ohm_m2": 38.0}, "ground_state": {"method": "r²SCAN", "program": "dft", "energy_above_hull_meV_per_atom": 0, "magnetic_order": "none"}, "notes_on_the_results": {"notes": ["The plasma frequency is 3.12 eV in the ab plane and 3.74 along c, with a root mean square of 3.34. On their own k-mesh, these sums have 0.13 states per eV and atom at the Fermi level.", "The resistivity times λ is 38.0 × 10⁻¹⁶ Ω m² in the ab plane and 25.3 along c, with a harmonic mean of 32.6."]}, "run_times": {"this_property": ["r²SCAN single point with band energies, 2 runs (7 atoms, 392 k-points): 12 s (bands at 84 k-points) and 13 s (bands at 192 k-points) on 4 vCPUs (AMD EPYC).", "r²SCAN single point with band energies (7 atoms, 392 k-points, bands at 320 k-points): 7 s on 16 vCPUs (AMD EPYC).", "BoltzTraP2, band interpolation and Boltzmann transport, 2 runs (7 atoms, 6 bands): 9 s (192 irreducible k-points) and 12 s (84 irreducible k-points) on 4 vCPUs (AMD EPYC).", "Together these used 4.9 vCPU-minutes."]}}